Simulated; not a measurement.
{"title": "The residual resistivity of amorphous Ti45Al30O25", "composition, at.%": {"Ti": 45.0, "Al": 30.0, "O": 25.0}, "series": ["The residual resistivity of amorphous Ti–Al–O with Ti:Al about 3:2", "The residual resistivity of amorphous Ti–Al–O with about 25 at.% O"], "method": "The Kubo–Greenwood formula, summed by our own script on the levels and velocities of plane-wave PAW DFT in VASP 6.6.1, in r²SCAN, PBEsol and LDA, all on structures that PBEsol relaxed at 520 eV on 2×2×2 k-points. Each method has one self-consistent run on each cell, on 8 other inequivalent k-points, at 400 eV, with a Gaussian smearing of 0.1 eV and the PBE PAW datasets O, Al and Ti_pv. The runs have no spin, and no moments were tried. A periodic cell conducts perfectly by itself, so each one's conductivity, as a mean over directions, was summed with an added scattering rate η of 0.1 to 0.5 eV (a Lorentzian's half width), and fitted to 1/(ρ + aη) + cη. The result is the cells' mean ρ, and the extrapolation is our own. The atoms are at rest, so it leaves out phonons, as well as grain boundaries, surfaces, spin–orbit coupling and localisation beyond the cell.", "structures found by": "Three glasses of 140 atoms in a cube were quenched on the learned potential PET-MAD-XS, which has no spin, with every mass set to 40 u. Each random packing was held at 3200 K for 4 ps, cooled to 960 K at a fixed volume, in 20 ps, and then further at zero pressure. The learned potential PET-MAD relaxed its atoms, and PBEsol then relaxed those and its volume. That is a far faster quench than any real one, and a deposited film may be less dense, differently ordered, partly crystalline or of several phases.", "our tests": "We haven't tested the size of the glass's cell, or the speed of its quench.", "lab check": "This method missed its lab check on glasses. r²SCAN (or PBEsol, for one with moments) was off by a factor of 1.5 on average, where our limit for passing is 1.35, against the measured resistivities of 14 amorphous alloys of transition metals with Si, Al or N. It was too low for 12 of them, and sevenfold too low for the richest in Si. It also put two of Ti with Si in the wrong order, among three pairs that differ only in composition. All were of two elements, only one had N, and none had Cu, Ru, Rh, Ir, B, C, O or two transition metals.", "results": {"r²SCAN": {"the residual resistivity, in µΩ·cm": 247, "the same from each cell alone, µΩ·cm": [233, 253, 254], "the same from η of 0.2 to 0.6 eV, µΩ·cm": 244, "states at the Fermi level, per eV and atom": 0.57}, "PBEsol": {"the residual resistivity, in µΩ·cm": 232, "the same from each cell alone, µΩ·cm": [220, 239, 237], "the same from η of 0.2 to 0.6 eV, µΩ·cm": 230, "states at the Fermi level, per eV and atom": 0.65}, "LDA": {"the residual resistivity, in µΩ·cm": 230, "the same from each cell alone, µΩ·cm": [219, 237, 235], "the same from η of 0.2 to 0.6 eV, µΩ·cm": 229, "states at the Fermi level, per eV and atom": 0.66}}, "the methods' range, as % of their mean": 7, "each element's rough share of the states at the Fermi level within the atoms' spheres, in r²SCAN, %": {"Ti": 92, "Al": 4, "O": 4}, "the relaxed cells, in PBEsol": {"density, g/cm³": 4.01, "shortest and typical distance from an atom of the first element to the nearest of the second, Å": {"O–O": [2.37, 2.58], "O–Al": [1.82, 3.18], "O–Ti": [1.86, 1.97], "Al–Al": [2.44, 2.61], "Al–Ti": [2.51, 2.69], "Ti–Ti": [2.46, 2.79]}}, "the first cell": {"vectors, Å": [[12.54, 0.0, 0.0], [0.0, 12.54, 0.0], [0.0, 0.0, 12.54]], "atoms, Å": [["O", 9.68, 6.11, 0.74], ["O", 9.09, 8.52, 11.86], ["O", 9.28, 3.49, 12.03], ["O", 4.2, 2.17, 6.57], ["O", 6.69, 9.82, 9.16], ["O", 2.32, 0.2, 6.38], ["O", 9.13, 8.25, 9.2], ["O", 0.32, 1.54, 2.24], ["O", 10.06, 6.07, 8.08], ["O", 4.01, 5.73, 6.7], ["O", 8.23, 1.11, 0.61], ["O", 11.06, 4.13, 10.11], ["O", 7.02, 4.88, 12.45], ["O", 11.56, 7.75, 6.12], ["O", 5.94, 2.31, 0.45], ["O", 12.47, 5.39, 6.96], ["O", 9.13, 8.21, 6.55], ["O", 6.78, 3.97, 2.16], ["O", 10.22, 11.18, 11.43], ["O", 5.58, 1.58, 3.15], ["O", 4.68, 11.6, 3.92], ["O", 7.21, 7.52, 1.13], ["O", 4.31, 9.5, 1.95], ["O", 10.98, 0.61, 0.78], ["O", 2.13, 7.02, 7.43], ["O", 2.04, 0.67, 3.84], ["O", 1.84, 8.59, 1.95], ["O", 7.75, 11.98, 11.03], ["O", 6.58, 9.77, 11.78], ["O", 7.21, 6.91, 7.4], ["O", 1.38, 3.24, 4.13], ["O", 11.03, 0.73, 10.14], ["O", 7.23, 6.24, 5.11], ["O", 6.56, 3.72, 5.74], ["O", 9.15, 5.73, 10.73], ["Al", 3.23, 0.6, 0.63], ["Al", 0.27, 9.23, 11.66], ["Al", 0.23, 9.16, 9.03], ["Al", 9.6, 5.95, 3.6], ["Al", 4.1, 7.14, 12.37], ["Al", 1.23, 2.86, 8.2], ["Al", 7.7, 1.72, 9.03], ["Al", 11.26, 1.59, 5.31], ["Al", 1.32, 11.61, 12.32], ["Al", 2.59, 2.94, 12.18], ["Al", 7.35, 11.09, 2.14], ["Al", 0.12, 9.25, 1.64], ["Al", 4.31, 12.17, 10.98], ["Al", 12.2, 10.42, 3.8], ["Al", 1.66, 0.97, 10.28], ["Al", 3.27, 5.11, 1.26], ["Al", 8.89, 0.3, 3.81], ["Al", 1.04, 7.79, 3.68], ["Al", 5.75, 4.42, 9.04], ["Al", 2.3, 10.6, 10.12], ["Al", 11.9, 6.23, 2.35], ["Al", 5.2, 1.81, 9.77], ["Al", 8.24, 12.39, 7.04], ["Al", 2.35, 9.64, 5.02], ["Al", 4.23, 4.94, 3.84], ["Al", 4.19, 11.03, 8.3], ["Al", 3.22, 3.62, 9.63], ["Al", 2.33, 5.51, 11.09], ["Al", 5.84, 6.7, 10.44], ["Al", 10.19, 3.97, 5.45], ["Al", 8.12, 10.42, 4.59], ["Al", 0.55, 4.34, 0.77], ["Al", 9.88, 10.2, 2.49], ["Al", 5.69, 7.05, 3.98], ["Al", 4.61, 8.78, 5.98], ["Al", 11.06, 10.81, 8.04], ["Al", 6.29, 10.68, 6.51], ["Al", 9.47, 2.85, 3.25], ["Al", 2.43, 8.01, 10.53], ["Al", 8.17, 3.93, 7.91], ["Al", 12.29, 6.85, 10.64], ["Al", 9.85, 1.99, 7.47], ["Ti", 2.54, 1.92, 5.29], ["Ti", 7.17, 4.58, 3.96], ["Ti", 8.54, 4.53, 1.26], ["Ti", 12.06, 3.31, 3.17], ["Ti", 11.32, 0.4, 2.81], ["Ti", 6.59, 11.82, 9.36], ["Ti", 12.09, 11.62, 10.39], ["Ti", 11.19, 4.47, 8.18], ["Ti", 10.37, 9.37, 10.39], ["Ti", 3.87, 11.66, 5.72], ["Ti", 10.14, 2.43, 10.23], ["Ti", 0.37, 3.77, 10.57], ["Ti", 7.28, 1.93, 2.12], ["Ti", 6.36, 0.07, 4.42], ["Ti", 7.84, 8.28, 2.81], ["Ti", 2.07, 2.48, 2.42], ["Ti", 8.25, 6.36, 9.1], ["Ti", 4.84, 3.05, 1.92], ["Ti", 2.99, 9.55, 0.4], ["Ti", 10.57, 11.53, 5.53], ["Ti", 8.4, 10.53, 12.19], ["Ti", 5.41, 9.79, 3.62], ["Ti", 1.57, 5.15, 3.48], ["Ti", 5.92, 5.51, 6.43], ["Ti", 5.64, 0.79, 7.04], ["Ti", 2.66, 8.86, 7.84], ["Ti", 2.77, 6.8, 5.54], ["Ti", 3.9, 0.61, 3.15], ["Ti", 0.06, 9.36, 6.28], ["Ti", 1.35, 11.41, 7.68], ["Ti", 8.85, 6.15, 6.36], ["Ti", 4.93, 9.44, 10.59], ["Ti", 0.23, 1.46, 0.22], ["Ti", 10.63, 7.95, 7.89], ["Ti", 1.26, 12.19, 2.34], ["Ti", 8.06, 6.64, 12.12], ["Ti", 7.29, 8.21, 5.76], ["Ti", 7.83, 4.13, 10.72], ["Ti", 5.17, 2.57, 4.86], ["Ti", 0.72, 12.31, 5.16], ["Ti", 11.9, 6.09, 5.17], ["Ti", 3.85, 6.41, 8.54], ["Ti", 7.91, 2.28, 5.59], ["Ti", 0.61, 3.84, 5.86], ["Ti", 6.02, 5.84, 1.48], ["Ti", 10.68, 7.82, 0.33], ["Ti", 3.19, 1.06, 8.01], ["Ti", 3.4, 3.93, 6.97], ["Ti", 9.38, 12.14, 9.82], ["Ti", 1.33, 7.06, 0.57], ["Ti", 5.87, 8.97, 0.86], ["Ti", 1.26, 5.61, 8.44], ["Ti", 11.34, 11.26, 0.5], ["Ti", 6.88, 1.11, 11.76], ["Ti", 3.54, 7.64, 2.48], ["Ti", 10.67, 4.96, 11.89], ["Ti", 10.14, 8.53, 4.81], ["Ti", 12.03, 0.9, 8.36], ["Ti", 5.29, 3.9, 11.81], ["Ti", 8.5, 9.79, 7.91], ["Ti", 5.96, 8.2, 8.2], ["Ti", 7.65, 8.7, 10.44], ["Ti", 9.81, 2.08, 0.72]]}, "run_times": ["melting and quenching, on the learned potential PET-MAD-XS, 3 runs (140 atoms): 1,289 to 1,327 s each on 4 vCPUs (AMD EPYC).", "relaxations with the learned potential PET-MAD, and not DFT, 3 runs (140 atoms): 20 to 39 s each on 4 vCPUs (Intel Xeon).", "PBEsol relaxation, in VASP, 5 runs (140 atoms): 350 to 4,660 s each on 32 vCPUs (AMD EPYC, Intel Xeon).", "r²SCAN single point with optical matrix elements, in VASP, 3 runs (140 atoms): 969 to 1,577 s each on 32 vCPUs (AMD EPYC).", "PBEsol single point with optical matrix elements, in VASP, 3 runs (140 atoms): 700 to 937 s each on 32 vCPUs (AMD EPYC, Intel Xeon).", "LDA single point with optical matrix elements, in VASP, 3 runs (140 atoms): 676 to 1,652 s each on 32 vCPUs (AMD EPYC, Intel Xeon)."]}